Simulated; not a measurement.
{"material": "amorphous Zr₃₆La₂₆Si₂₆Ti₁₂ oxide", "nominal_atomic_percent": {"La": 9.06, "O": 65.16, "Si": 9.06, "Ti": 4.18, "Zr": 12.54}, "how_its_cells_were_made": "The learned potential PET-MAD-S 1.6 cooled 6 melts of about 100 atoms (starting temperature 3900 to 4400 K) at 87 to 97 K/ps, with its pressure corrected to DFT's, to 45% of their starting temperature, and then to 300 K in a few ps. VASP, in r²SCAN+rVV10 without spin, then relaxed each glass's atoms and volume at 0 K. Springs kept the hot anions from pairing. So fast a quench leaves more disorder than a real glass has, and the composition may really crystallise or unmix.", "cell": "Number 3 of 6. One cell's values scatter about the glass's.", "atoms_in_the_cell": {"La": 10, "O": 67, "Si": 9, "Ti": 4, "Zr": 13}, "structure": {"method": "A learned potential's quench, last relaxed in r²SCAN+rVV10 by our DFT code.", "cubic_cell_side_angstrom": 11.245, "positions_angstrom": {"La": [[9.0, 8.04, 7.75], [2.23, 9.9, 7.47], [10.17, 1.45, 7.11], [9.19, 3.96, 1.99], [4.57, 7.59, 1.86], [9.12, 8.4, 3.3], [5.93, 9.79, 9.45], [3.96, 4.43, 4.11], [8.99, 4.91, 5.38], [1.94, 4.77, 0.97]], "O": [[6.58, 0.49, 2.58], [4.95, 7.81, 5.47], [6.95, 7.84, 2.31], [4.07, 5.72, 0.04], [2.32, 0.22, 9.49], [0.02, 1.7, 2.82], [10.8, 4.04, 0.44], [7.62, 9.55, 4.97], [8.14, 3.0, 9.85], [0.7, 8.17, 6.92], [3.44, 2.33, 0.22], [1.12, 2.49, 7.86], [7.8, 7.99, 9.85], [5.81, 3.93, 10.14], [6.52, 1.7, 0.22], [8.46, 5.96, 3.24], [9.92, 9.49, 10.07], [9.83, 1.09, 9.4], [5.71, 5.66, 3.02], [4.75, 10.64, 7.29], [2.54, 5.97, 8.14], [0.64, 1.69, 10.71], [7.93, 5.48, 8.98], [2.9, 8.77, 3.23], [0.17, 8.94, 3.17], [0.77, 2.3, 5.32], [9.26, 1.9, 0.77], [9.2, 0.6, 5.09], [2.89, 6.18, 2.72], [9.9, 7.37, 5.42], [4.94, 2.51, 2.9], [5.29, 2.66, 5.6], [4.83, 5.27, 6.21], [2.79, 8.25, 0.44], [3.95, 3.01, 8.3], [1.68, 4.06, 9.91], [0.28, 10.98, 7.81], [7.83, 3.18, 3.87], [5.06, 6.17, 8.55], [1.2, 9.18, 9.76], [10.66, 4.03, 3.84], [1.71, 11.0, 4.02], [4.39, 10.56, 4.43], [3.36, 11.03, 1.99], [10.25, 3.97, 9.07], [5.41, 7.7, 10.75], [3.69, 9.03, 9.26], [9.49, 8.04, 0.81], [4.7, 10.88, 11.13], [6.12, 1.5, 8.86], [8.54, 3.46, 7.21], [2.97, 1.22, 6.53], [11.09, 5.64, 6.85], [6.68, 0.47, 5.85], [7.68, 10.06, 0.09], [0.56, 6.82, 1.61], [1.12, 6.67, 4.68], [7.5, 6.4, 6.38], [9.44, 10.67, 2.33], [8.63, 10.43, 7.26], [1.96, 3.49, 3.17], [10.52, 6.9, 9.44], [6.43, 8.52, 7.45], [1.51, 6.46, 10.42], [0.83, 10.48, 0.68], [7.32, 5.55, 0.91], [2.65, 3.92, 6.2]], "Si": [[8.67, 8.83, 10.91], [8.65, 4.07, 8.7], [0.18, 7.01, 5.95], [3.09, 10.38, 3.49], [1.93, 2.48, 6.47], [7.09, 6.22, 2.4], [0.58, 2.89, 3.76], [8.15, 10.87, 5.78], [6.56, 2.53, 10.05]], "Ti": [[1.47, 7.47, 3.07], [10.31, 2.59, 10.6], [5.84, 6.82, 6.8], [3.79, 4.75, 7.57]], "Zr": [[4.71, 1.26, 1.29], [5.64, 9.62, 5.74], [2.82, 10.12, 11.05], [0.23, 10.94, 2.56], [0.18, 7.91, 11.0], [0.1, 11.04, 9.8], [8.05, 0.39, 1.27], [0.56, 5.44, 8.84], [3.46, 7.06, 9.92], [4.96, 1.45, 7.12], [2.46, 2.29, 9.67], [6.36, 5.9, 10.33], [6.46, 1.87, 4.14]]}}, "density": {"method": "The volume that VASP's r²SCAN+rVV10 gave after the learned potential's quench.", "known_error": "It was 4% from the measured density (root mean square) in 45 oxide glasses and dense films.", "g_per_cm3": 4.78}, "thermal_conductivity": {"method": "Calculated by the harmonic theory of Allen and Feldman, in r²SCAN+rVV10 without spin, by our plane-wave PAW DFT code. That relaxed the cell's atoms again at its volume, to 0.003 eV/Å, and found its force constants by perturbation theory, at 500 eV and Γ. They were interpolated to 4×4×4 wavevectors, with the long-ranged forces of the Born charges. A mode's diffusivity sums its couplings to the others by the heat flux, and we gave that sum's delta function a Gaussian's standard deviation of 1.1 meV, which is four spacings of the lower half of the modes. The modes have Bose–Einstein statistics, and the structure is frozen at every temperature. Anharmonicity, the long free paths of sound waves, any electrons' heat and a film's interfaces are left out.", "known_error": "It usually reads low, and it failed its check on films. For about 55 bulk oxide glasses at room temperature, it gave a median 0.8 of the measured value, and 0.65 to 1.1 for eight in ten. About a quarter of those were measured as diffusivities, which we multiplied by our own heat capacities. For 19 oxide and nitride films the median was 0.8 too, but that range was 0.5 to 1.6, and it predicted the changes between one laboratory's films no better than assuming none. In–Zn and In–Ga–Zn oxides read 0.45 to 0.75, and no oxide of Hf or Zr could be checked. Other temperatures are nearly unchecked, and the cold values can be much lower still, as Si₃N₄'s was at 100 K.", "at_300_k_w_per_m_k": 0.711, "along_x_y_and_z_at_300_k_w_per_m_k": [0.746, 0.684, 0.702], "by_temperature_w_per_m_k": {"100 K": 0.368, "150 K": 0.499, "200 K": 0.593, "250 K": 0.661, "300 K": 0.711, "400 K": 0.774, "500 K": 0.811, "600 K": 0.833}}, "dielectric_response": {"method": "Perturbation theory in r²SCAN+rVV10 by our DFT code, on a shifted 2×2×2 mesh, with the ions' part from the harmonic modes at Γ. One soft mode can dominate that part in a cell.", "known_error": "These weren't themselves checked against measurements. In 356 oxide cells both constants were a median 2% above those of a method in VASP, whose static constant erred by about 25% against measured oxides. That one was 1.6 to 1.8 times too high for five of nine films with much La or Zr, and only 0.4 to 0.6 of the four highest measured constants, those of Nb₂O₅, SrTa₂O₆, LaLuO₃ and a bismuth borate.", "electronic_dielectric_constant": 3.84, "static_dielectric_constant": 16.1, "mean_born_charges_e": {"La": 4.23, "O": -2.29, "Si": 3.38, "Ti": 4.49, "Zr": 4.8}}, "run_times": ["r²SCAN+rVV10 relaxation, perturbation theory with a field and Allen–Feldman sums in our DFT code (103 atoms): 623 s on 16 vCPUs (AMD EPYC)."]}